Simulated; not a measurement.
{"formula": "K4NaCuO2S", "space_group": "P4/mmm", "property": "electric field gradients and quadrupole couplings", "method": {"name": "r²SCAN+rVV10", "program": "dft", "known_error": "In our tests on 74 crystals, 83 quadrupole couplings of various elements lay typically 10% from the measured ones, and within 25% four times in five, though small ones can be far off."}, "notes": ["The gradients are for atoms at rest. Vzz is the tensor's principal value of largest size. A coupling is the size of eQVzz/h, for the isotope's tabulated quadrupole moment Q (Stone, IAEA, INDC(NDS)-0833, 2021).", "The remaining notes are on the crystal's structure and ground state.", "r²SCAN binds monovalent Cu in oxides too weakly against divalent Cu and the metal, by about 0.1 eV for each Cu atom in our test against measurement. So it makes Cu₂O unstable against CuO and Cu, though the real one is stable.", "r²SCAN+rVV10 puts Cu's and Ag's filled d levels too high, so such a compound's gap is typically 0.6 to 1.1 eV too narrow, and can close."], "structure": {"cell": {"a": 5.275, "c": 7.992}, "sites": [["K", "4i", 0, 0.5, 0.2447], ["Na", "1a", 0, 0, 0], ["Cu", "1b", 0, 0, 0.5], ["O", "2g", 0, 0, 0.277], ["S", "1c", 0.5, 0.5, 0]], "relaxed_in": "r²SCAN+rVV10", "starting_structure": "a calculated one from the Open Quantum Materials Database"}, "values": {"sites": {"K": {"Vzz_1e21_V_per_m2": -5.35, "asymmetry": 0.31, "isotope": "39K", "quadrupole_coupling_size_MHz": 7.81, "highest_NQR_line_MHz": 3.97}, "Na": {"Vzz_1e21_V_per_m2": -4.32, "asymmetry": 0.0, "isotope": "23Na", "quadrupole_coupling_size_MHz": 10.9, "highest_NQR_line_MHz": 5.43}, "Cu": {"Vzz_1e21_V_per_m2": -9.96, "asymmetry": 0.0, "Vzz_axis": "along c (towards a neighbouring O)", "isotope": "63Cu", "quadrupole_coupling_size_MHz": 53.0, "highest_NQR_line_MHz": 26.5}, "O": {"Vzz_1e21_V_per_m2": 6.53, "asymmetry": 0.0, "isotope": "17O", "quadrupole_coupling_size_MHz": 4.04, "highest_NQR_line_MHz": 1.21}, "S": {"Vzz_1e21_V_per_m2": -1.31, "asymmetry": 0.0, "isotope": "33S", "quadrupole_coupling_size_MHz": 2.19, "highest_NQR_line_MHz": 1.1}}}, "ground_state": {"method": "r²SCAN+rVV10", "program": "dft", "energy_above_hull_meV_per_atom": 38, "magnetic_order": "none"}, "notes_on_the_results": {"notes": ["By Löwdin's projections, Cu's d orbitals hold 9.57 electrons, and dxy + dx²−y² − (dxz + dyz)/2 − dz² is +0.40, with z along the axis of Vzz. These counts move charge from anions to cations, so they compare only between sites with like neighbours, and to about 0.03 electron. A positive imbalance makes Vzz more positive, but uneven p orbitals, which aren't counted, often outweigh it."]}, "run_times": {"this_property": ["r²SCAN+rVV10 single point with electric field gradients (9 atoms, 245 k-points): 11 s on 4 vCPUs (Intel Xeon).", "r²SCAN+rVV10 single point (9 atoms, 245 k-points): 20 s on 4 vCPUs (Intel Xeon).", "Together these used 2.1 vCPU-minutes."]}}